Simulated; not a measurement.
{"formula": "MgAg3", "space_group": "I4/mmm", "property": "relaxed structure and formation energy", "method": {"name": "r²SCAN", "program": "dft", "known_error": "On alloys and other crystals with few anions or none in our tests, it missed measured formation enthalpies by 0.05 eV per atom and volumes by 1.5% on average. Its competing phases and elements may have used any of our builds. Put on one zero, their energies agreed within 0.13 meV per atom in nine of ten, but about one magnetic run in fifty ended in another state."}, "notes": ["A learned potential took the relaxation's first steps, and DFT finished it. No distortion of lower symmetry was looked for, except any that an order of spins or orbitals brings, so the crystal may be unstable against one.", "The hull is built from a list of measured and predicted phases of these elements, in the same method. Most of those were relaxed by a learned potential and then loosely by DFT, which in a few left the potential's cell as it was.", "In our tests the cohesive energies of 22 transition metals missed by 0.4 eV per atom on average, and a compound carries its elements' errors in proportion.", "The states at the Fermi level are averaged over about 0.1 eV.", "A label such as Ag1 counts that element's sites, in the structure's order.", "The formation energy is relative to hcp Mg and fcc Ag.", "The relaxed crystal is itself among the listed phases, one from the Materials Project."], "structure": {"cell": {"a": 4.123, "c": 8.214}, "sites": [["Mg", "2a", 0, 0, 0], ["Ag", "2b", 0, 0, 0.5], ["Ag", "4d", 0, 0.5, 0.25]], "relaxed_in": "r²SCAN", "before_relaxation": {"source": "a calculated one from the Materials Project", "space_group": "I4/mmm", "cell": {"a": 4.1, "c": 8.309}, "sites": [["Mg", "2a", 0, 0, 0], ["Ag", "2b", 0, 0, 0.5], ["Ag", "4d", 0, 0.5, 0.25]]}}, "values": {"formation_energy_eV_per_atom": -0.129, "energy_above_hull_meV_per_atom": 0, "cohesive_energy_eV_per_atom": 2.71, "band_gap_eV": 0.0, "states_at_fermi_level_per_eV_per_atom": 0.27, "unenhanced_sommerfeld_coefficient_mJ_per_K2_per_mol_of_atoms": 0.64, "density_g_per_cm3": 8.28, "volume_Å3_per_atom": 17.45, "magnetic_order": "none", "dimensions_of_bonding": 3, "is_polar": false, "nearest_neighbours_Å": {"Ag–Ag": 2.91, "Mg–Ag": 2.91}, "neighbours": {"Mg": "12 Ag (8 at 2.91 and 4 at 2.92 Å) [cuboctahedron]", "Ag1": "8 Ag at 2.91 Å and 4 Mg at 2.92 Å [cuboctahedron]", "Ag2": "4 Mg at 2.91 Å and 8 Ag (4 at 2.91 and 4 at 2.92 Å) [cuboctahedron]"}, "lowest_mixture_of_other_formulas": [{"formula": "Mg3Ag8", "space_group": "C2/m", "share_of_atoms": 0.733, "formation_energy_eV_per_atom": -0.133, "structure_is_from": "Alexandria"}, {"formula": "Mg3Ag13", "space_group": "P4mm", "share_of_atoms": 0.267, "formation_energy_eV_per_atom": -0.098, "structure_is_by_analogy": true}], "energy_above_that_mixture_meV_per_atom": -5}, "measured": ["Measured on MgAg3 (Pm-3m): volume 17.34 Å³/atom (diffraction)."], "notes_on_the_results": {"notes": ["Another structure of this formula, one built by analogy with a form of MgAu₃, in space group Cmcm, lies 1 meV per atom below the crystal, which counts as a tie, and has nearly the same volume.", "Another structure of this formula, one from the Materials Project in space group Pm-3m, lies 4 meV per atom above the crystal, which counts as a tie, and has nearly the same volume.", "No lower state came from starting with parallel spins."]}, "run_times": {"relaxation_and_ground_state": ["The learned potential PET-MAD, first guess at the structure, which DFT may not use (4 atoms): 9 s on 4 vCPUs (AMD EPYC).", "r²SCAN single point, 4 runs (4 atoms): from 6 s (432 k-points, light settings) to 8 s (432 k-points, spin-polarised, light settings) on 4 vCPUs (Intel Xeon), summing to 29 s.", "r²SCAN relaxation (4 atoms, 600 k-points, 5 steps): 12 s on 4 vCPUs (Intel Xeon).", "r²SCAN relaxation (4 atoms, 3,200 k-points, 7 steps): 10 s on 16 vCPUs (Intel Xeon).", "r²SCAN single point with band energies (4 atoms, 600 k-points, bands at 278 k-points): 15 s on 4 vCPUs (Intel Xeon).", "Together these used 7.0 vCPU-minutes."]}}